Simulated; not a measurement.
{"formula": "La2Te4SeS", "space_group": "Amm2", "property": "lattice thermal conductivity", "of": {"temperature_K": 600}, "method": {"name": "the phonons' Boltzmann equation with three-phonon, four-phonon and isotope scattering but none by electrons, and wave-like tunnelling between branches, on forces from r²SCAN+rVV10", "program": "The DFT code, phono3py 4.13 and FourPhonon 1.3, with our own scripts for the force constants", "known_error": "In our test on six metals, against the lattice's part in published calculations that have the electrons' scattering, three came within 15% and three were about 2 to 4 times too high, and four carbides and nitrides that we checked for their high values were 4 to 9 times too high."}, "notes": ["Te and Se are ordered here on sites with like surroundings, over which a real sample may mix them at random. The conductivity is the ordered model's. Scattering by disorder is left out, so the disordered alloy's may be several times lower, above all where it mixes unlike masses.", "The conductivity is a mean over directions, for the perfect lattice as it is at 0 K, whether or not that survives to this temperature.", "The force constants were fitted to the forces in 178 randomly displaced supercells, without the long-range forces of Born charges, which need a gap.", "Across weak bonds the value is the least sure: in three layered crystals, other random supercells moved it by 11 to 24%, and the ratio of the best direction to the worst by up to 37%.", "The strongest bonds set the cubic forces' share, which says little of a loosely held atom.", "The carriers' medians are weighted by the heat that each mode carries, and that of the free path needn't be the product of the other two. These medians follow whichever modes still carry the heat, so more scattering can raise them.", "The carriers' speed along a direction is only its part that way, and the figures that name no direction are of the mean.", "Branches are counted from the lowest at each wavevector.", "The phonons' mesh has 1,350 wavevectors, and a listed mode's share of the heat is that of all its equivalent wavevectors together. The modes nearest Γ also stand for the longer waves that the mesh misses, so their shares, and those of the lowest frequencies, depend on the mesh. The four-phonon rates are sampled at random, so the lifetime and share of a mode that is scattered mostly that way can be far off.", "Tunnelling between branches is in the conductivity, and is left out of the shares of the heat and of the medians.", "An element's sites are numbered in the order in which the structure lists them.", "The heat capacity and the diffusivity too are the vibrations' alone.", "The supercells' electrons are smeared by 0.2 eV, which weakens any anomaly that comes from the Fermi surface.", "Wavevectors q are in the reciprocal axes of the conventional cell.", "The values leave out spin–orbit coupling."], "values": {"conductivity_W_per_m_K": 1.6, "conductivity_by_axis_W_per_m_K": {"a": 2.4, "b": 2.1, "c": 0.35}, "isotopically_pure_conductivity_W_per_m_K": 1.6, "conductivity_in_100_nm_grains_W_per_m_K": 1.5, "conductivity_by_axis_within_one_100_nm_grain_W_per_m_K": {"a": 2.2, "b": 2.0, "c": 0.24}, "frequency_below_which_heat_is_carried_in_100_nm_grains_cm-1": {"50%": 69, "90%": 120}, "percent_of_heat_by_the_lowest_three_branches_in_100_nm_grains": 39, "lattice_thermal_diffusivity_mm2_per_s": 1.2, "isochoric_heat_capacity_MJ_per_m3_K": 1.4, "heat_carriers": {"median_free_path_nm": 5.5, "median_speed_km_per_s": 1.9, "median_lifetime_ps": 2.6, "percent_of_heat_capacity_that_carries_half_the_heat": 5.6}, "heat_carriers_along_the_best_direction": {"median_speed_km_per_s": 1.6, "median_lifetime_ps": 2.6, "percent_of_heat_capacity_that_carries_half_the_heat": 4.1}, "heat_carriers_along_the_worst_direction": {"median_speed_km_per_s": 1.5, "median_lifetime_ps": 19, "percent_of_heat_capacity_that_carries_half_the_heat": 0.05}, "frequency_below_which_heat_is_carried_cm-1": {"50%": 65, "90%": 117}, "percent_of_heat_by_frequency_cm-1": {"0 to 20": 11, "20 to 40": 17, "40 to 60": 19, "60 to 80": 17, "80 to 100": 14, "100 to 120": 14, "120 to 140": 7, "over 140": 2}, "percent_of_heat_by_branch": {"1": 16, "2": 13, "3": 14, "4": 8, "5": 6, "6": 4, "7 to 24": 39}, "modes_that_carry_the_most_heat": [{"branch": 2, "at": "q = (1/15, 1/15, 1/3)", "equivalent_wavevectors": 8, "frequency_cm-1": 19, "speed_km_per_s": 2.1, "lifetime_ps": 27, "percent_of_heat": 1.3}, {"branch": 3, "at": "q = (1/15, 0, 1/3)", "equivalent_wavevectors": 4, "frequency_cm-1": 24, "speed_km_per_s": 3.9, "lifetime_ps": 13, "percent_of_heat": 1.2}, {"branch": 3, "at": "q = (0, 0, 1/3)", "equivalent_wavevectors": 2, "frequency_cm-1": 13, "speed_km_per_s": 3.0, "lifetime_ps": 44, "percent_of_heat": 1.1}, {"branch": 2, "at": "q = (1/15, 1/15, 0)", "equivalent_wavevectors": 4, "frequency_cm-1": 18, "speed_km_per_s": 2.2, "lifetime_ps": 34, "percent_of_heat": 1.1}, {"branch": 3, "at": "q = (0, 1/15, 1/3)", "equivalent_wavevectors": 4, "frequency_cm-1": 23, "speed_km_per_s": 3.7, "lifetime_ps": 13, "percent_of_heat": 1.1}, {"branch": 2, "at": "q = (0, 0, 1/3)", "equivalent_wavevectors": 2, "frequency_cm-1": 7, "speed_km_per_s": 1.5, "lifetime_ps": 130, "percent_of_heat": 0.9}, {"branch": 3, "at": "q = (1/15, 0, 0)", "equivalent_wavevectors": 2, "frequency_cm-1": 22, "speed_km_per_s": 4.2, "lifetime_ps": 12, "percent_of_heat": 0.8}, {"branch": 3, "at": "q = (0, 1/15, 0)", "equivalent_wavevectors": 2, "frequency_cm-1": 22, "speed_km_per_s": 4.1, "lifetime_ps": 12, "percent_of_heat": 0.8}], "heat_capacity_weighted_anharmonic_linewidth_percent_of_frequency": 3.8, "cubic_forces_at_classical_thermal_displacements_percent_of_harmonic": 26, "four_phonon_percent_of_heat_carrying_phonons_scattering": 19, "tunnelling_percent_of_conductivity": 12}, "structure": {"cell": {"a": 4.322, "b": 4.261, "c": 25.44}, "sites": [["La", "2a", 0, 0, 0], ["La", "2b", 0.5, 0, 0.3594], ["Te", "2a", 0, 0, 0.2528], ["Te", "2a", 0, 0, 0.6054], ["Te", "2b", 0.5, 0, 0.1054], ["Te", "2b", 0.5, 0, 0.7529], ["Se", "2a", 0, 0, 0.8829], ["S", "2b", 0.5, 0, 0.4749]], "relaxed_in": "r²SCAN+rVV10", "starting_structure": "a calculated one from the Open Quantum Materials Database"}, "ground_state": {"method": "r²SCAN+rVV10", "program": "dft", "energy_above_hull_meV_per_atom": 5, "magnetic_order": "none"}, "notes_on_the_results": {"notes": ["In r²SCAN+rVV10 the crystal has no gap, or one of under 0.1 eV. Heat that electrons carry, which is most of a good metal's, is left out, and so is their scattering of phonons. In our test, InAs, InSb and black phosphorus, whose calculated gaps are under 0.1 eV, came within 13% of their measured conductivities. Cu, TiC and θ-TaN came within 15% of the lattice's part in published calculations that have that scattering, but W was 4 times as high. Al was about 2 to 3.5 times as high as published even without it. TiN, HfN, TaC and NbC, which were checked for their high values, were 4 to 9 times as high as published lattice parts.", "The conductivity would be 28% higher without four-phonon scattering, and 4% lower in the relaxation-time approximation.", "Our own correction for the longest sound waves, which phono3py's mesh samples poorly, gives 5% of the conductivity.", "The grains' walls are taken to scatter every phonon. The conductivity in grains includes 0.19 W/(m K) of tunnelling, which was calculated again with the walls' scattering added to the modes' widths. The values by axis within one grain include tunnelling.", "Tunnelling isn't calculated again for the mean values without four-phonon scattering and with one isotope of each element, but is held at 0.19 W/(m K).", "By the fitted force constants, the lowest optical mode at Γ is 33 cm⁻¹, moving the atoms mostly along b, with 82% of its kinetic energy on Te (22% on Te3 and 22% on Te2) and 15% on La; and the lowest mode of the waves that double the cell, at the zone-boundary point q = (0, 0, 1), is 15 cm⁻¹, moving the atoms mostly along b, with 52% of its kinetic energy on Te (14% on Te1 and 13% on Te4) and 34% on La (17% on La2 and 17% on La1). Under 40 cm⁻¹ the fit can be off by tens of cm⁻¹, and can hide a weak instability. A mode can be low because its atoms are heavy, so these shares needn't show which atom is held most loosely.", "A separate calculation of its harmonic spectrum, by frozen waves, found no imaginary mode at its own wavevectors."]}, "run_times": {"this_property": ["Drawing of randomly displaced supercells: 1 s on 4 vCPUs (AMD EPYC).", "r²SCAN+rVV10 single point, 182 runs: from 17 s (24 atoms, 24 k-points) to 92 s (40 atoms, 48 k-points) on 16 vCPUs, summing to 2.6 h.", "phono3py and FourPhonon, phonon Boltzmann transport with three-phonon scattering and randomly sampled four-phonon processes, after a fit of force constants to given forces (8 atoms, 1,350 three-phonon q-points): 6.1 min on 16 vCPUs (AMD EPYC).", "Together these used 44 vCPU-hours."]}}